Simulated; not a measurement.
{"formula": "RbAlF4", "space_group": "P4/mmm", "property": "Seebeck coefficient against doping and temperature", "of": {"carriers": "electrons"}, "method": {"name": "Boltzmann equation at a constant relaxation time, on r²SCAN's bands with spin–orbit coupling", "program": "The DFT code and BoltzTraP2 26.3.1", "known_error": "In our only tests with gaps over 1 eV in r²SCAN, on three oxides and TiCoSb, whose gaps reach 2.2 eV, it fell short of all 14 measured coefficients, typically by a third."}, "notes": ["BoltzTraP2 interpolated the bands from 139 k-points that symmetry leaves distinct, and misses further points near the edges by about 1 meV.", "Each mass is that of one parabolic band with as many electrons and the same conductivity or Seebeck coefficient.", "The values without an axis are for grains of all orientations side by side.", "While one sign of carrier conducts, the coefficient depends on how the relaxation time changes with energy, and not on its length. The second set of values has scattering in proportion to the density of states, which in doped crystals missed measurements by more, nearly always falling short, and sometimes had the wrong sign.", "The highest power factor is sought among the dopings of 10¹⁷ to 10²¹ per cm³ that give the coefficient the carriers' own sign, and leave the Fermi level within 0.5 eV of the gap.", "Doping only moves the Fermi level in the static crystal's bands, which is crude at 10²¹ per cm³. Phonon drag and polarons are left out, and whether the crystal can be so doped or so heated isn't calculated.", "The remaining notes are on the crystal's structure and ground state.", "A measured crystal that otherwise matches it is reported with a distortion to a lower symmetry, which the calculated one lacks.", "The gap of a halide in r²SCAN is typically 25 to 35% too narrow, by our tests."], "caution": "Some of these results are doubtful; see the notes after them.", "structure": {"cell": {"a": 3.658, "c": 6.267}, "sites": [["Rb", "1a", 0, 0, 0], ["Al", "1d", 0.5, 0.5, 0.5], ["F", "2e", 0, 0.5, 0.5], ["F", "2h", 0.5, 0.5, 0.2186]], "relaxed_in": "r²SCAN", "starting_structure": "a calculated one from the Materials Project"}, "values": {"net_doping_per_cm3": [1e+18, 1e+19, 1e+20, 1e+21], "seebeck_coefficient_microvolt_per_K": {"300 K": [-406, -215, -69, null], "600 K": [-496, -300, -126, null], "900 K": [-549, -352, -168, null]}, "seebeck_coefficient_with_scattering_by_density_of_states_microvolt_per_K": {"300 K": [-358, -173, -46, null], "600 K": [-449, -255, -91, null], "900 K": [-501, -305, -127, null]}, "seebeck_coefficient_by_axis_microvolt_per_K": {"a": {"300 K": [-406, -215, -69, null], "600 K": [-496, -300, -125, null], "900 K": [-549, -352, -167, null]}, "c": {"300 K": [-406, -216, -70, null], "600 K": [-497, -301, -126, null], "900 K": [-550, -353, -168, null]}}, "conductivity_over_relaxation_time_1e18_per_ohm_m_s": {"300 K": [0.055, 0.55, 5.3, null], "600 K": [0.054, 0.54, 5.3, null], "900 K": [0.053, 0.53, 5.2, null]}, "conductivity_over_relaxation_time_by_axis_1e18_per_ohm_m_s": {"a": {"300 K": [0.054, 0.54, 5.3, null], "600 K": [0.053, 0.53, 5.2, null], "900 K": [0.052, 0.52, 5.2, null]}, "c": {"300 K": [0.056, 0.56, 5.4, null], "600 K": [0.055, 0.55, 5.4, null], "900 K": [0.054, 0.54, 5.3, null]}}, "fermi_level_above_the_conduction_band_bottom_eV": {"300 K": [-0.06, 0.01, 0.15, null], "600 K": [-0.17, -0.04, 0.13, null], "900 K": [-0.3, -0.12, 0.11, null]}, "conductivity_mass_in_electron_masses": {"300 K": [0.51, 0.51, 0.53, null], "600 K": [0.52, 0.52, 0.53, null], "900 K": [0.53, 0.53, 0.54, null]}, "seebeck_mass_in_electron_masses": {"300 K": [0.51, 0.51, 0.51, null], "600 K": [0.51, 0.51, 0.52, null], "900 K": [0.51, 0.51, 0.52, null]}, "highest_power_factor_over_relaxation_time_1e10_W_per_m_K2_s": {"300 K": 3.0, "600 K": 8.3, "900 K": 15}, "doping_at_that_power_factor_per_cm3": {"300 K": 3e+19, "600 K": 9e+19, "900 K": 2e+20}, "seebeck_coefficient_at_that_power_factor_microvolt_per_K": {"300 K": -129, "600 K": -130, "900 K": -133}, "gap_of_these_bands_eV": 8.06}, "ground_state": {"method": "r²SCAN", "program": "dft", "energy_above_hull_meV_per_atom": 0, "magnetic_order": "none"}, "notes_on_the_results": {"notes": ["The bands have a gap of 8.06 eV, against a gap of 8.06 eV without spin–orbit coupling.", "Within 0.3 eV of their bottom, the conduction bands have minima at Γ (one valley).", "A null Seebeck coefficient at one doping is where the Fermi level would lie over 0.5 eV beyond the gap, which wasn't calculated."]}, "run_times": {"this_property": ["r²SCAN+SOC single point with band energies, 2 runs (6 atoms, 100 k-points): 12 s (bands at 19 k-points) and 18 s (bands at 54 k-points) on 4 vCPUs (Intel Xeon).", "r²SCAN+SOC single point with band energies (6 atoms, 100 k-points, bands at 106 k-points): 10 s on 16 vCPUs (Intel Xeon).", "BoltzTraP2, band interpolation and Boltzmann transport (6 atoms, 7 bands, 139 irreducible k-points): 7 s on 4 vCPUs (AMD EPYC).", "BoltzTraP2, band interpolation and search for valleys (6 atoms, 7 bands, 139 irreducible k-points): 3 s on 4 vCPUs (AMD EPYC).", "Together these used 5.3 vCPU-minutes."]}}